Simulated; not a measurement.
{"formula": "BeIn2Se4", "space_group": "I-42m", "property": "spin–orbit splittings at the band edges", "method": {"name": "r²SCAN with spin–orbit coupling", "program": "dft", "known_error": "In our tests on 11 semiconductors with no atom heavier than tellurium, r²SCAN's split-off energies were typically 5% under the measured ones (in Carrier and Wei, arXiv:cond-mat/0403409), while its gaps are usually too narrow, and its spin splittings have had only one test against measurement (Sakano et al., arXiv:1205.3005)."}, "notes": ["The bands, and so the gap, were made self-consistent with spin–orbit coupling, with no atom moved.", "The remaining notes are on the crystal's structure and ground state.", "The gap in r²SCAN+rVV10 is typically 20 to 30% too narrow, by our tests."], "caution": "Some of these results are doubtful; see the notes after them.", "structure": {"cell": {"a": 5.781, "c": 10.726}, "sites": [["Be", "2a", 0, 0, 0], ["In", "4d", 0, 0.5, 0.25], ["Se", "8i", 0.2413, 0.2413, 0.1011]], "relaxed_in": "r²SCAN+rVV10", "starting_structure": "a calculated one, made by putting other elements into a structure from the Materials Project or the Crystallography Open Database and relaxing it with the learned potential PET-OMat"}, "values": {"r²SCAN_gap_without_the_coupling_eV": 1.57, "r²SCAN_gap_with_the_coupling_eV": 1.44, "valence_top_at": "Γ", "conduction_bottom_at": "Γ", "valence_spin_splitting_meV": 0, "valence_spin_splitting_coefficient_α_eV_Å": 0.08, "conduction_spin_splitting_meV": 0, "conduction_spin_splitting_coefficient_α_eV_Å": 0.08}, "ground_state": {"method": "r²SCAN+rVV10", "program": "dft", "energy_above_hull_meV_per_atom": 0, "magnetic_order": "none"}, "notes_on_the_results": {"notes": ["Without the coupling, the valence edge at Γ has three levels within 438 meV. With it, the second pair of levels there lies 179 meV lower than the first, and the third 659 meV lower. The closest fit to one threefold level has a split-off energy of 396 meV. That doesn't count as a value, since levels so far apart may be unrelated, and fit by chance.", "Without the coupling, the conduction edge isn't a threefold level that lies clear of the other bands, so it gets no split-off energy.", "Spins at the valence edge: the band's two branches lie within 1 meV of each other. Near Γ they part by 2αk, with a linear coefficient α of 0.08 eV Å across [0 0 1] and next to nothing along it. The two branches carry next to no spin.", "Spins at the conduction edge: the band's two branches lie within 1 meV of each other. Near Γ they part by 2αk, with a linear coefficient α of 0.08 eV Å across [0 0 1] and next to nothing along it. The spins turn the opposite way to k as k goes round the point, in Dresselhaus's pattern. Their component along any one axis makes up at most 50% of their squared length, with each direction of k weighted by its splitting squared. Rashba's pattern makes up 0% of the spins' squared length, with the same weights."]}, "run_times": {"this_property": ["r²SCAN single point, 2 runs (7 atoms): 10 s (75 k-points) and 14 s (245 k-points) on 4 vCPUs (Intel Xeon).", "r²SCAN single point with band energies, 2 runs (7 atoms, 75 k-points): 7 s (bands at 3 k-points) and 16 s (bands at 38 k-points) on 4 vCPUs (Intel Xeon).", "r²SCAN+SOC single point with band energies (7 atoms, 75 k-points, with a search for the band edges over many further k-points): 17 s on 16 vCPUs (Intel Xeon).", "Together these used 7.7 vCPU-minutes."]}}